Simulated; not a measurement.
{"formula": "HgBeSe2", "space_group": "Pna2_1", "property": "point defect", "of": {"defect": "N on Se's site", "site": ["Se", "4a", 0.0536, 0.5962, 0.6653]}, "method": {"name": "r²SCAN supercell at one k-point, searched from several starting structures in PBEsol, corrected for its size, and set against HSE06's band edges", "program": "VASP 6.6.1, with our DFT code for the band edges and the permittivity, and pydefect 0.10.1 for the correction", "known_error": "Twenty-four acceptors' levels were 0.26 eV from measured ones on average, and mostly too deep; formation energies were 0.5 eV off for Schottky and Frenkel pairs, nearly all in halides, and a like calculation of neutral oxygen vacancies was 0.8 eV off."}, "notes": ["N₂ is taken as no richer than at 1000 K and 1 bar, and all else is at 0 K.", "Only the nearest neighbours are listed, so longer bonds may be left out.", "The remaining notes are on the crystal's structure and ground state.", "The gap in r²SCAN is typically 20 to 30% too narrow, by our tests.", "With spin–orbit coupling a gap in r²SCAN is usually too narrow, so it needn't be nearer the real one than the gap without."], "caution": "Some of these results are doubtful; see the notes after them.", "values": {"host_band_gap_eV": 1.92, "stable_charges": [1, -1], "transition_levels": [{"charges": "+1/-1", "above_valence_band_eV": 0.24, "below_conduction_band_eV": 1.68}], "formation_energy_with_fermi_level_at_valence_band_top_eV": {"+1": 2.9, "-1": 3.38}, "formation_energy_with_fermi_level_in_mid_gap_eV": 2.42, "growth_for_these_energies": {"favours_the_defect": "most", "chemical_potentials_from_elements_at_0_K_eV": {"N": -1.03, "Se": -0.52}, "in_equilibrium_with": ["the phases into which the crystal would decompose, in its place", "elemental Hg", "N₂ gas at 1000 K and 1 bar", "solid HgSe from the Materials Project"]}}, "structure": {"cell": {"a": 6.797, "b": 8.027, "c": 6.567}, "sites": [["Hg", "4a", 0.0879, 0.1249, 0], ["Be", "4a", 0.0712, 0.6256, 0.0068], ["Se", "4a", 0.0536, 0.5962, 0.6653], ["Se", "4a", 0.1103, 0.1527, 0.5978]], "relaxed_in": "r²SCAN", "starting_structure": "a calculated one from the Alexandria database"}, "ground_state": {"method": "r²SCAN", "program": "our DFT code", "energy_above_hull_meV_per_atom": 30, "magnetic_order": "none"}, "notes_on_the_results": {"notes": ["Charges from +1 to −1 were calculated, in a supercell of 48 atoms whose images lie 9.5 Å apart. There, at one mean-value k-point, away from Γ, VASP relaxed ten defect structures with PBEsol, and then, with r²SCAN, the best at each charge that the defect held. A relaxation stops, often at its first step in the second functional, once it is predicted to gain under 4 meV more in the first or 8 meV in the second, and that gain is counted. One that runs out of steps may have up to 50 meV left. The size correction (after Kumagai and Oba) uses a static permittivity of 13.3 to 14.6 by axis. Of two sites it is on the one that is lowest at a charge of −1, by 0.06 eV in PBEsol. Its other charges were started only there, and on another site its levels may differ.", "Aligned by the mean electrostatic potential, HSE06's valence-band top lies 0.29 eV below r²SCAN's, and its conduction-band bottom 0.18 eV above r²SCAN's, whose gap is 1.45 eV with the supercell's settings. These values leave out spin–orbit coupling, which narrows the ground state's gap by 0.10 eV. Unless it is said below, a deep level stays put while those edges move, so its depth changes by that edge's shift.", "The level (+1/−1) takes more than one electron at once (negative U), and there the charge 0 lies 0.15 eV higher with its hole self-trapped (and its self-interaction taken out).", "At a charge of −1, it has 2 Be at 1.64 Å and 2 Hg at 2.27 Å, where Se had 2 Be at 2.23 to 2.26 Å and 2 Hg at 2.67 Å. At a charge of +1, it has 2 Be at 1.67 to 1.69 Å, 1 Se at 2.00 Å and 1 Hg at 2.34 Å, where Se had 2 Be at 2.23 to 2.26 Å and 2 Hg at 2.67 Å (of which 1 Hg is now 4.17 Å away), and lies 0.9 Å off the site, and one Se atom has moved 0.9 Å towards the defect's site.", "These energies put the crystal 30 meV per atom above its competing phases of other formulas, so it is taken as level with them, which narrows the chemical potentials' range or fixes them.", "These further numbers aren't settled. The distortion that traps the hole costs 0.45 eV, so that its light would peak at 1.38 eV.", "With the Fermi level at the valence-band top, the formation energy is 3.29 eV at a charge of 0. By these runs that charge is never stable."]}, "run_times": {"this_property": ["Our DFT code, r²SCAN single point (16 atoms, 36 k-points): 16 s on 4 vCPUs (AMD EPYC).", "Our DFT code, HSE06 single point (16 atoms, 54 k-points): 5.3 min on 16 vCPUs (Intel Xeon).", "Our DFT code, r²SCAN single point with band energies (16 atoms, 54 k-points, bands at 4 k-points): 27 s on 4 vCPUs (AMD EPYC).", "Our DFT code, r²SCAN DFPT Γ-point phonons, permittivity and Born charges with their ground state (16 atoms, 72 k-points, further k-points of its own for the field's response): 3.0 min on 16 vCPUs (AMD EPYC).", "pydefect, finite-size charge corrections, 14 runs: 2 to 3 s each on 4 vCPUs (AMD EPYC), summing to 37 s.", "Its runs, timed or not, include those on the perfect crystal, and any on an element, but not those behind its hull of competing phases."]}}